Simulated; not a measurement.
{"formula": "CsTeSe3", "space_group": "P2_1/c", "property": "band gap under pressure", "method": {"name": "r²SCAN+rVV10, from cells of slightly less and more volume with the shape and atoms relaxed, at 0 K", "program": "dft", "known_error": "In our tests of r²SCAN on nine mostly stiff crystals without moments, the gap's dE/d ln V was on average 1.0 eV from the measured one and its dE/dP 7 meV per GPa, though a soft crystal's error per GPa can be many times that."}, "notes": ["The slopes leave out spin–orbit coupling, which can change them.", "The remaining notes are on the crystal's structure and ground state.", "Without spin–orbit coupling, a narrow gap in r²SCAN+rVV10 of a compound of Sb, Te, Hg or Tl can be too wide as well as too narrow."], "values": {"gap_slope_with_pressure_meV_per_GPa": -73.3, "gap_slope_with_log_volume_eV": 1.33, "least_direct_gap_slope_with_log_volume_eV": 1.14, "hydrostatic_bulk_modulus_GPa": 18.1}, "structure": {"cell": {"a": 7.44, "b": 6.756, "c": 13.426, "beta": 95.66}, "sites": [["Cs", "4e", 0.1384, 0.1104, 0.3568], ["Te", "4e", 0.3762, 0.5663, 0.6246], ["Se", "4e", 0.1151, 0.5975, 0.4678], ["Se", "4e", 0.3469, 0.0059, 0.7095], ["Se", "4e", 0.4528, 0.1982, 0.5798]], "relaxed_in": "r²SCAN+rVV10", "starting_structure": "a calculated one from the Materials Project"}, "ground_state": {"method": "r²SCAN+rVV10", "program": "dft", "energy_above_hull_meV_per_atom": 0, "band_gap_eV": 0.9, "band_gap_with_spin_orbit_eV": 0.88, "magnetic_order": "none"}, "notes_on_the_results": {"notes": ["With 2% less and more volume (steps of 0.02 in ln V), and the shape and atoms relaxed, the pressure changes by +0.39 and −0.34 GPa, which is a bulk modulus of 18.1 GPa. Each 1% of volume changes a by 0.25%, b by 0.25% and c by 0.51%, and the angles too.", "The r²SCAN+rVV10 gap changes by −27 meV when squeezed and by +26 meV when stretched, so dE/d ln V is 1.33 eV and dE/dP is −73.3 meV per GPa.", "The least direct gap changes by −25 meV when squeezed and by +21 meV when stretched, so its dE/d ln V is 1.14 eV and its dE/dP is −63.0 meV per GPa."]}, "run_times": {"this_property": ["r²SCAN+rVV10 relaxation in a fixed cell, 9 runs (20 atoms, 60 k-points): from 32 s (4 steps) to 69 s (6 steps) on 16 vCPUs (Intel Xeon), summing to 7.1 min.", "r²SCAN+rVV10 single point with band energies, 3 runs (20 atoms, 18 k-points, bands at 41 k-points): 16 to 23 s each on 16 vCPUs (Intel Xeon), summing to 56 s.", "Together these used 2.2 vCPU-hours."]}}